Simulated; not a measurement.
{"formula": "YTiIr", "space_group": "P4/nmm", "property": "plasma frequency and Fermi velocity", "method": {"name": "r²SCAN", "program": "The DFT code and BoltzTraP2 26.3.1", "known_error": "In our tests on 28 metals, its plasma frequencies missed the measured ones by 13% in the median and were mostly too high, most of all in the magnets Fe and FeSn, at 1.7 and 2.6 times the measured."}, "notes": ["BoltzTraP2 interpolated the bands from 390 irreducible k-points. The sums over the Fermi surface are at 300 K, without spin–orbit coupling. The plasma frequency is Drude's, unscreened. All electrons are taken to have one mean free path λ, which isn't calculated. Correlations that make electrons heavier are left out."], "caution": "The crystal's structure or ground state is in some doubt; see the notes after the results.", "structure": {"origin_choice": 2, "cell": {"a": 4.361, "c": 6.602}, "sites": [["Y", "2c", 0.25, 0.25, 0.3577], ["Ti", "2a", 0.75, 0.25, 0], ["Ir", "2c", 0.25, 0.25, 0.7995]], "relaxed_in": "r²SCAN", "starting_structure": "a calculated one from the Alexandria database"}, "values": {"plasma_frequency_eV": 3.2, "rms_fermi_velocity_1e5_m_per_s": 2.49, "resistivity_times_mean_free_path_1e-16_ohm_m2": 13.1, "lowest_plasma_frequency_eV": 2.9, "highest_plasma_frequency_eV": 3.34, "resistivity_times_mean_free_path_along_best_axis_1e-16_ohm_m2": 12.6, "resistivity_times_mean_free_path_along_worst_axis_1e-16_ohm_m2": 14.3}, "ground_state": {"method": "r²SCAN", "program": "dft", "energy_above_hull_meV_per_atom": 34, "magnetic_order": "none"}, "notes_on_the_results": {"notes": ["The plasma frequency is 3.34 eV in the ab plane and 2.90 along c, with a root mean square of 3.20. On their own k-mesh, these sums have 1.32 states per eV and atom at the Fermi level.", "The resistivity times λ is 12.6 × 10⁻¹⁶ Ω m² in the ab plane and 14.3 along c, with a harmonic mean of 13.1.", "The remaining notes are on the crystal's structure and ground state.", "The crystal lies 34 meV per atom above another structure of this formula, one from our own calculations in space group Pnma."]}, "run_times": {"this_property": ["r²SCAN single point with band energies, 2 runs (6 atoms, 384 k-points): 13 s (bands at 72 k-points) and 16 s (bands at 165 k-points) on 4 vCPUs (AMD EPYC).", "r²SCAN single point with band energies, 3 runs (6 atoms, 384 k-points): from 8 s (bands at 390 k-points) to 10 s (bands at 320 k-points) on 16 vCPUs (AMD EPYC), summing to 26 s.", "BoltzTraP2, band interpolation and Boltzmann transport, 3 runs (6 atoms, 5 bands): from 3 s (72 irreducible k-points) to 4 s (390 irreducible k-points) on 4 vCPUs (Intel Xeon), summing to 11 s.", "Together these used 9.6 vCPU-minutes."]}}